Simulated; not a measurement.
{"formula": "Rb2UI5Cl", "space_group": "I4mm", "property": "relaxed structure and formation energy", "method": {"name": "r²SCAN+U (U = 1 eV on uranium)", "program": "dft", "known_error": "On oxides and halides of Ce and uranium in our tests, it missed measured formation enthalpies by 0.04 eV per atom on average."}, "notes": ["A learned potential took the relaxation's first steps, and DFT finished it. No distortion of lower symmetry was looked for, except any that an order of spins or orbitals brings, so the crystal may be unstable against one.", "The values with spin–orbit coupling rest on a further run, with no atom moved and the spins started along c. All the others leave it out.", "The hull is built from a list of measured and predicted phases of these elements, in the same method. Most of those were relaxed by a learned potential and then loosely by DFT, which in a few left the potential's cell as it was.", "The energies of the metals with a U, and of O₂, F₂ and Cl₂, each have a shift that is fitted to measured formation enthalpies.", "A label such as I1 counts that element's sites, in the structure's order.", "The formation energy is relative to bcc Rb, uranium's fitted energy, solid I₂ and Cl₂'s fitted energy.", "Our list of phases has no other structure of this formula, so none was compared.", "The moments on uranium are the spins alone, without the orbital moment, which opposes the spin and is usually as large or larger. The real moments on uranium, and their order, may be quite different, or they may vanish.", "Uranium has no stable isotope, so this crystal is radioactive.", "Its gap is called direct or indirect in the zone of the magnetic cell, which is twice as large as the crystal's primitive cell and folds its bands.", "The formation energy isn't corrected for spin–orbit coupling.", "In our tests on UO₂, CeO₂ and CeF₃, the gap in r²SCAN+U was about 1 to 3 eV too narrow (against the measured gaps in Chen and Kaltsoyannis, J. Phys. Chem. C 126, 11426, 2022; Lukens et al., Chemical Science, 2023; and Itoh et al., Journal of Luminescence, 2009).", "r²SCAN+U can choose the wrong magnetic order, or give one to a crystal that really has none."], "caution": "Some of these results are doubtful; see the notes after them.", "values": {"formation_energy_eV_per_atom": -1.531, "energy_above_hull_meV_per_atom": 32, "band_gap_eV": 1.45, "gap_is_direct": true, "least_direct_gap_eV": 1.45, "density_g_per_cm3": 4.38, "volume_Å3_per_atom": 45.46, "magnetic_order": "antiferromagnetic", "kind_of_order_is_decided_in_this_method": false, "net_moment_μB_per_formula_unit": 0.0, "band_gap_with_spin_orbit_eV": 1.36, "dimensions_of_bonding": 3, "is_polar": true, "nearest_neighbours_Å": {"U–Cl": 2.6, "U–I": 3.02, "Rb–I": 4.12}, "neighbours": {"Rb": "10 I (4 at 4.12, 4 at 4.16 and 2 at 4.23 Å)", "U": "1 Cl at 2.60 Å and 5 I at 3.02 Å [UClI₅ octahedron]", "I1": "1 U at 3.02 Å and 4 Rb at 4.23 Å", "I2": "1 U at 3.02 Å and 4 Rb (2 at 4.12 and 2 at 4.16 Å)", "Cl": "1 U at 2.60 Å"}, "shortest_distances_of_other_pairs_Å": {"Rb–Cl": 4.23}, "lowest_mixture_of_other_formulas": [{"formula": "Rb2UI6", "space_group": "P2_1/c", "share_of_atoms": 0.833, "formation_energy_eV_per_atom": -1.43, "structure_is_from": "Alexandria"}, {"formula": "Rb2UCl6", "space_group": "P-3m1", "share_of_atoms": 0.167, "formation_energy_eV_per_atom": -2.231, "structure_is_by_analogy": true}], "energy_above_that_mixture_meV_per_atom": 32}, "structure": {"cell": {"a": 8.456, "c": 11.446}, "sites": [["Rb", "4b", 0, 0.5, 0], ["U", "2a", 0, 0, 0.2456], ["I", "2a", 0, 0, 0.5093], ["I", "8c", 0.2522, 0.2522, 0.2528], ["Cl", "2a", 0, 0, 0.018]], "relaxed_in": "r²SCAN+U (U = 1 eV on uranium)", "before_relaxation": {"source": "a calculated one from the Alexandria database", "space_group": "I4mm", "cell": {"a": 8.608, "c": 11.402}, "sites": [["Rb", "4b", 0, 0.5, 0], ["U", "2a", 0, 0, 0.2479], ["I", "2a", 0, 0, 0.51], ["I", "8c", 0.249, 0.249, 0.2539], ["Cl", "2a", 0, 0, 0.0231]]}}, "notes_on_the_results": {"notes": ["The magnetic order is undecided, since the lowest states are too close to rank with confidence. The spins lie 8.3 Å or more apart and hardly couple, so they would be paramagnetic at all but the lowest temperatures.", "Occupations of the f shells' natural orbitals, out of 1 for each spin, with U = 1 eV on uranium: U, majority 1.00 × 2, 0.15 × 2, 0.10, 0.06, 0.00 and minority 0.11, 0.09 × 2, 0.03 × 3, 0.00. These 5f orbitals are found without spin–orbit coupling, which would mix them, so the real states are combinations of them.", "The electrons with a U may settle in several states, and this is the lowest that a search found in this cell."]}, "run_times": {"relaxation_and_ground_state": ["The learned potential PET-OMat, first guess at the structure, which DFT may not use (9 atoms): 10 s on 4 vCPUs (AMD EPYC).", "r²SCAN+U single point, 9 runs: from 19 s (9 atoms, 3×3×3 k-mesh, light settings) to 67 s (9 atoms, 3×3×3 k-mesh, spin-polarised) on 4 vCPUs (Intel Xeon), summing to 7.3 min.", "r²SCAN+U search for the lowest filling of the orbitals, 2 runs (spin-polarised, light settings): 38 s (18 atoms, 4 k-points) and 80 s (9 atoms, 2×2×2 k-mesh) on 4 vCPUs (Intel Xeon).", "r²SCAN+U relaxation (9 atoms, 3×3×3 k-mesh, spin-polarised, 9 steps): 5.8 min on 4 vCPUs (Intel Xeon).", "r²SCAN+U relaxation, 3 runs (spin-polarised, 2 steps): from 73 s (9 atoms, 128 k-points) to 3.7 min (18 atoms, 64 k-points) on 16 vCPUs (Intel Xeon), summing to 6.3 min.", "r²SCAN+U single point with band energies, 3 runs (18 atoms, spin-polarised): from 66 s (8 k-points, bands at 10 k-points) to 4.8 min (64 k-points, bands at 31 k-points) on 16 vCPUs (Intel Xeon), summing to 10 min.", "r²SCAN+U+SOC single point with band energies (18 atoms, 8 k-points, bands at 10 k-points): 6.4 min on 16 vCPUs (Intel Xeon).", "Together these used 7.1 vCPU-hours."]}}